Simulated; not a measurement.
{"formula": "Ba2CuAs3", "space_group": "Fmmm", "property": "orbital make-up of the electronic states", "method": {"name": "r²SCAN+rVV10, with Löwdin's projections of the states", "program": "our DFT code", "known_error": "In our tests on 61 crystals, our DFT code and VASP agreed within 0.05 eV on a centre and 1 point on a share nine times in ten, but another choice of orbitals often changes a share by 10 to 60% of itself, and typically moves a centre by 0.1 eV, or by 0.3 for an early metal's d and 0.7 for a metal's p."}, "notes": ["Our DFT code projects the states on free atoms' orbitals, made orthogonal by Löwdin's method, and our own script averages over energy, so counts and shares are approximate.", "A shell's centre is the mean energy of the middle 80% of its filled states, over all its element's atoms, and its marks are the means around their 10% and 90% points. Its count includes its share of the bonds, so a formally empty shell has one too.", "Energies are from the Fermi level, and states are counted down to −12 eV, or −17 for Ba 5p, As 4s and As 4p. A shell may have gaps between its marks, so its centre is a mean and needn't be a level. Weight in a distant band can pull a mark far out, and the centre too.", "Densities of states are of both spins, and are converged to about 5%, except beside narrow peaks and in dips. Those at the Fermi level are averaged over about 0.1 eV, so beside a steep edge they take in its tail.", "The rest of the states lies in shells that aren't named, such as most elements' outer s, or in no orbital, as between the atoms. Most metals' empty p shells aren't projected on, so their neighbours' counts and shares take in part of that weight.", "The empty d shell of Ba is projected on for the shares, and not for the counts.", "The d shell of Ba is wide enough to take in part of the neighbours' states, so its weight at the Fermi level can be too high.", "These states are calculated without spin–orbit coupling, which would split Ba 5p."], "structure": {"cell": {"a": 9.242, "b": 9.448, "c": 14.781}, "sites": [["Ba", "8f", 0.25, 0.25, 0.25], ["Ba", "8g", 0.2248, 0, 0], ["Cu", "8i", 0, 0, 0.3312], ["As", "8i", 0, 0, 0.1744], ["As", "16m", 0, 0.2099, 0.4161]], "relaxed_in": "r²SCAN+rVV10", "starting_structure": "a calculated one from the Alexandria database"}, "values": {"filled_shells": {"Ba 5p": {"electrons_per_atom": 6.0, "centre_eV": -13.46, "lower_mark_eV": -13.9, "upper_mark_eV": -12.6}, "Cu 3d": {"electrons_per_atom": 9.7, "centre_eV": -3.2, "lower_mark_eV": -4.0, "upper_mark_eV": -2.1}, "As 4s": {"electrons_per_atom": 1.8, "centre_eV": -10.56, "lower_mark_eV": -12.8, "upper_mark_eV": -6.7}, "As 4p": {"electrons_per_atom": 4.2, "centre_eV": -2.56, "lower_mark_eV": -5.8, "upper_mark_eV": -0.6}}, "states_at_the_fermi_level_per_eV_per_atom": 0.29, "mean_states_per_eV_per_atom_in_ranges_from_the_fermi_level": {"−1.5 to 0 eV": 0.55, "−0.3 to 0 eV": 0.32, "0 to 0.3 eV": 0.33, "0 to 1.5 eV": 0.3}, "shares_at_the_fermi_level_percent": {"As 4p": 68, "Ba 5d": 14, "As 4s": 6, "Cu 3d": 4, "the rest": 7}, "states_at_the_fermi_level_per_eV_per_atom_of_its_element": {"Ba 5d": 0.13, "Cu 3d": 0.07, "As 4s": 0.036, "As 4p": 0.39}}, "ground_state": {"method": "r²SCAN+rVV10", "program": "our DFT code", "energy_above_hull_meV_per_atom": 57, "magnetic_order": "none"}, "notes_on_the_results": {"notes": ["Within 1.5 eV of the Fermi level the density of states, per eV and atom and averaged over about 0.1 eV, is highest (1.04) at the lower end of that range. Within 1.5 eV of the Fermi level it is lowest (0.13) at +0.65 eV."]}, "run_times": {"this_property": ["Our DFT code, r²SCAN+rVV10 single point with density of states, 2 runs (12 atoms, 6×6×6 k-mesh, 11×11×11 k-mesh for the density of states): 44 to 48 s each on 16 vCPUs (AMD EPYC).", "Of these, the runs added for the analysis of the shells (methods run: r²SCAN+rVV10) used 12 vCPU-minutes.", "Of these, the runs added for the analysis of the Fermi level (methods run: r²SCAN+rVV10) used 13 vCPU-minutes.", "A calculation may also rest on runs that weren't added for it."]}}